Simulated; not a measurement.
{"formula": "Ca6PoSe5", "space_group": "C2/m", "property": "refractive index and optical absorption", "method": {"name": "r²SCAN+rVV10 by independent particles, moved to HSE06's gap, without excitons, local fields, phonons or spin–orbit coupling", "program": "dft", "known_error": "In our tests on 54 crystals with direct gaps over 1.2 eV, it missed the refractive index measured below the gap by 3% on average, while Abbe numbers were about a quarter too high, and absorption near the edge was often only half the measured."}, "notes": ["If p, d or f levels of Po form a band edge, spin–orbit coupling mixes them, which can brighten a weak or forbidden transition, though not one that parity forbids, and can shrink the spread between polarisations.", "The onsets share the error of HSE06's gap. We have no test against measurement on compounds of Po or At, and in our tests on 56 of Tl, Pb or Bi, HSE06 without spin–orbit coupling missed the measured gap by 0.5 eV on average, and was usually too wide.", "Coordinates of k are in the reciprocal axes of the conventional cell.", "The remaining notes are on the crystal's structure and ground state.", "Nearly all the compounds of Po from which the hull is built are copies of like elements' compounds, so a missing competing phase is likelier than usual.", "Without spin–orbit coupling, the gap in r²SCAN+rVV10 of a compound of Pb, Bi or Po can be far wider than the real one, as it is in PbTe and Bi₂Te₃.", "With spin–orbit coupling a gap in r²SCAN+rVV10 is usually too narrow, so it needn't be nearer the real one than the gap without."], "caution": "Some of these results are doubtful; see the notes after them.", "values": {"refractive_index_at_long_wavelengths": 2.32, "electronic_permittivity": 5.37, "refractive_index_at_589_nm": 2.45, "birefringence_at_long_wavelengths": 0.001, "birefringence_at_589_nm": 0.001, "abbe_number": 13, "onset_of_direct_absorption_at_1_per_μm_eV": 3.25, "onset_above_band_gap_eV": 0.63, "onset_of_direct_absorption_at_10_per_μm_eV": 3.89, "direct_absorption_at_589_nm_per_μm": 0, "efficiency_of_an_ideal_solar_cell_0.5_μm_thick_by_direct_absorption_percent": 2.1}, "structure": {"cell": {"a": 7.368, "b": 12.753, "c": 7.359, "beta": 109.52}, "sites": [["Ca", "4i", 0.2621, 0, 0.7425], ["Ca", "8j", 0.2402, 0.3257, 0.7439], ["Po", "2a", 0, 0, 0], ["Se", "2d", 0, 0.5, 0.5], ["Se", "4g", 0, 0.3334, 0], ["Se", "4h", 0, 0.1644, 0.5]], "relaxed_in": "r²SCAN+rVV10", "starting_structure": "a guess, made by putting other elements into another crystal's structure, with its cell estimated from like compounds, by learned potentials and a fit to DFT's volumes"}, "ground_state": {"method": "r²SCAN+rVV10", "program": "dft", "energy_above_hull_meV_per_atom": 27, "magnetic_order": "none"}, "notes_on_the_results": {"notes": ["Every transition is moved up by 0.47 eV, which makes the least direct gap 3.15 eV, as in HSE06. The band gap in HSE06 is 2.62 eV, and without phonons nothing is absorbed between the two.", "The transition across r²SCAN+rVV10's least direct gap, at the zone-boundary point k = (0, 1, 0), is weak: its Kane energy 2|p|²/m is 0.60 eV, as a mean over polarisations. The first transition at that point whose mean Kane energy is 1 eV or more lies 0.44 eV higher.", "Some polarisation reaches 1 per μm at 3.18 eV, and at 3.44 eV all of them do, a spread of 0.26 eV. The first polarisation lies at 52° from c and the last along b, 90° apart.", "Up to 10 eV, the mean ε₂, smoothed by 0.1 eV, has a peak of 8.6 at 6.5 eV.", "Sunlight (AM1.5G) offers 4.9 mA/cm² above the band gap of 2.62 eV, of which a film 500 nm thick on a mirror, with no reflection at its front, absorbs 1.0 by direct transitions. With only the radiative loss of a perfect absorber with that gap, a film's efficiency would be 2.1%. With so indirect a gap a real film also absorbs with a phonon's help, as silicon does, and could be far more efficient.", "Spin–orbit coupling, which is left out, narrows the least direct gap by 0.44 eV, and may move the onsets by as much. The Abbe number would be lower, with the edge so near to blue light. A solar cell's efficiency could be far from this one."]}, "run_times": {"this_property": ["HSE06 single point with band energies, 2 runs (12 atoms, 3×3×3 k-mesh): 32 s (bands at 1 k-point) and 60 s (bands at 3 k-points) on 16 vCPUs (Intel Xeon).", "r²SCAN+rVV10 single point with independent-particle optics, 2 runs (12 atoms, 60 k-points): 84 s (1 k-point for the optics, 56 empty bands) and 32 min (89 empty bands, k·p interpolation between the k-points) on 4 vCPUs (Intel Xeon).", "Together these used 2.6 vCPU-hours."]}}